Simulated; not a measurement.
{"formula": "ZrNi4Al8", "space_group": "I4/mmm", "property": "plasma frequency and Fermi velocity", "method": {"name": "r²SCAN", "program": "The DFT code and BoltzTraP2 26.3.1", "known_error": "In our tests on 28 metals, its plasma frequencies missed the measured ones by 13% in the median and were mostly too high, most of all in the magnets Fe and FeSn, at 1.7 and 2.6 times the measured."}, "notes": ["BoltzTraP2 interpolated the bands from 285 irreducible k-points. The sums over the Fermi surface are at 300 K, without spin–orbit coupling. The plasma frequency is Drude's, unscreened. All electrons are taken to have one mean free path λ, which isn't calculated. Correlations that make electrons heavier are left out."], "structure": {"cell": {"a": 8.431, "c": 5.025}, "sites": [["Zr", "2a", 0, 0, 0], ["Ni", "8f", 0.25, 0.25, 0.25], ["Al", "8i", 0.3399, 0, 0], ["Al", "8j", 0.2809, 0.5, 0]], "relaxed_in": "r²SCAN", "starting_structure": "a calculated one from the Alexandria database"}, "values": {"plasma_frequency_eV": 3.92, "rms_fermi_velocity_1e5_m_per_s": 4.23, "resistivity_times_mean_free_path_1e-16_ohm_m2": 15.0, "lowest_plasma_frequency_eV": 3.83, "highest_plasma_frequency_eV": 4.1, "resistivity_times_mean_free_path_along_best_axis_1e-16_ohm_m2": 13.1, "resistivity_times_mean_free_path_along_worst_axis_1e-16_ohm_m2": 16.2}, "ground_state": {"method": "r²SCAN", "program": "dft", "energy_above_hull_meV_per_atom": 24, "magnetic_order": "none"}, "notes_on_the_results": {"notes": ["The plasma frequency is 3.83 eV in the ab plane and 4.10 along c, with a root mean square of 3.92. On their own k-mesh, these sums have 0.45 states per eV and atom at the Fermi level.", "The resistivity times λ is 16.2 × 10⁻¹⁶ Ω m² in the ab plane and 13.1 along c, with a harmonic mean of 15.0."]}, "run_times": {"this_property": ["r²SCAN single point with band energies (13 atoms, 256 k-points, bands at 51 k-points): 16 s on 4 vCPUs (AMD EPYC).", "r²SCAN single point with band energies, 4 runs (13 atoms, 256 k-points): from 7 s (bands at 120 k-points) to 14 s (bands at 320 k-points) on 16 vCPUs (AMD EPYC), summing to 42 s.", "BoltzTraP2, band interpolation and Boltzmann transport, 3 runs (13 atoms, 6 bands): from 4 s (51 irreducible k-points) to 6 s (285 irreducible k-points) on 4 vCPUs (AMD EPYC), summing to 15 s.", "Together these used 13 vCPU-minutes."]}}